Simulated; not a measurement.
{"material": "amorphous B₀.₅Si₀.₅O₀.₃₉N₀.₉₁ on GaN", "family": "amorphous insulators on GaN and silicon carbide", "design": {"channel": "GaN", "host": "Si", "guest": "B", "share": 0.5, "nitrogen": 0.7}, "what": "one periodic stack of amorphous B₀.₅Si₀.₅O₀.₃₉N₀.₉₁ and GaN(0001), with two interfaces", "formula": "Ga120B31H18N181O26Si31", "method": "Quenched from the melt with the learned potential PET-MAD, and partly relaxed in r²SCAN with the channel's inner planes held. The barriers use this stack's line-up, HSE06 edges for the channel, and dielectric-dependent PBE0 edges for the vibrating glass. The channel is two mirrored halves, whose backs are capped with hydrogen and face each other across a gap.", "check_against_measurements": {"summary": "Barriers for holes were compared with 18 photoemission values from three groups, mostly of simple oxides on GaN. A change of insulator within one group's values was 0.63 eV off, against 1.03 eV for predicting no change, but among the metal oxides alone it was hardly better than predicting no change. Barriers for electrons failed the same check (1.6 eV off, no better than no change), and oxynitrides, the interface's own dipole and the other properties are unchecked.", "properties": {"barrier for holes": {"bar": "missed, with an error in a change of 0.63 eV, where 0.5 was allowed and predicting no change gives 1.03", "least_change_taken_as_resolved": "0.65 eV"}}, "failed": {"barrier for electrons": "an error in a change of 1.63 eV, against a bar of 0.50 and 1.60 for predicting no change"}}, "known_limit": "Against 12 measured cases on GaN and SiC, ten of this method's conduction edges were within about 0.8 eV, as often high as low. MgO's was about 3 eV too low, and that of an oxide of Al and Ti 1.5 eV too high. So a change in the barrier for electrons between insulators was no better than predicting none.", "caveats": ["By our own rule, a cell is partly crystallised if its cations' strongest Bragg peak is over half a perfect crystal's. Glassy ones have 0.15 to 0.4 of it, and some lie between.", "The hybrid's gaps of these glasses can miss those of real films by about 2 eV either way. Silica's is 9.9 eV against a measured 8.9 (Afanas'ev and Stesmans, 2000), and MgO's barriers on GaN are 2.3 eV for holes and 0.1 for electrons, against a measured 1.2 and 2.8 (Supardan and colleagues, 2019)."], "against_photoemission": "This very pair wasn't compared. In the check's Si₃N₄ on GaN, the barrier for holes is 0.53 eV above one group's measured value. Nitrogen moves the valence edge, and this design may miss by another amount.", "quench_ps": 13.8, "partly_crystallised": false, "strongest_bragg_peak_of_the_cations": 0.194, "barriers_ev": {"electrons": 2.517, "holes": 0.551}, "r2scan_gap_at_one_k_point_ev": 0.85, "largest_force_left_ev_angstrom": 0.078, "structure_from_learned_potential": {"lattice_angstrom": [[9.567, 5.524, 0.0], [-9.567, 5.524, 0.0], [0.0, 0.0, 46.338]], "sites_fractional": [["Ga", 0.0057, 0.5045, 0.6068], ["Ga", 0.1586, 0.8323, 0.6086], ["Ga", 0.9965, 0.9977, 0.5983], ["Ga", 0.1587, 0.3329, 0.6074], ["Ga", 0.3331, 0.6669, 0.6056], ["Ga", 0.3325, 0.1755, 0.6047], ["Ga", 0.4947, 0.4989, 0.6019], ["Ga", 0.6565, 0.8288, 0.609], ["Ga", 0.5, 0.0013, 0.6048], ["Ga", 0.6612, 0.3297, 0.6025], ["Ga", 0.8162, 0.6597, 0.6044], ["Ga", 0.8358, 0.1719, 0.6017], ["N", 0.169, 0.6747, 0.5918], ["N", 0.3296, 0.0016, 0.5944], ["N", 0.1612, 0.1663, 0.591], ["N", 0.3251, 0.4955, 0.5916], ["N", 0.4991, 0.8349, 0.5921], ["N", 0.4993, 0.3355, 0.5888], ["N", 0.6605, 0.6709, 0.59], ["N", 0.8269, 0.9953, 0.5928], ["N", 0.6637, 0.1629, 0.5893], ["N", 0.8335, 0.5003, 0.5928], ["N", 0.9903, 0.8268, 0.5916], ["N", 0.0022, 0.3393, 0.59], ["Ga", 0.1671, 0.6678, 0.55], ["Ga", 0.3326, 0.9996, 0.5505], ["Ga", 0.1677, 0.1688, 0.5486], ["Ga", 0.3314, 0.4992, 0.5495], ["Ga", 0.5002, 0.8331, 0.5498], ["Ga", 0.5002, 0.3337, 0.548], ["Ga", 0.6664, 0.668, 0.5487], ["Ga", 0.8302, 0.9983, 0.549], ["Ga", 0.6657, 0.1659, 0.5482], ["Ga", 0.8344, 0.5, 0.5498], ["Ga", 0.9994, 0.8307, 0.5488], ["Ga", 0.0017, 0.3354, 0.5489], ["N", 0.0, 0.5, 0.5356], ["N", 0.1667, 0.8333, 0.5356], ["N", 0.0, 0.0, 0.5356], ["N", 0.1667, 0.3333, 0.5356], ["N", 0.3333, 0.6667, 0.5356], ["N", 0.3333, 0.1667, 0.5356], ["N", 0.5, 0.5, 0.5356], ["N", 0.6667, 0.8333, 0.5356], ["N", 0.5, 0.0, 0.5356], ["N", 0.6667, 0.3333, 0.5356], ["N", 0.8333, 0.6667, 0.5356], ["N", 0.8333, 0.1667, 0.5356], ["Ga", 0.0, 0.5, 0.4934], ["Ga", 0.1667, 0.8333, 0.4934], ["Ga", 0.0, 0.0, 0.4934], ["Ga", 0.1667, 0.3333, 0.4934], ["Ga", 0.3333, 0.6667, 0.4934], ["Ga", 0.3333, 0.1667, 0.4934], ["Ga", 0.5, 0.5, 0.4934], ["Ga", 0.6667, 0.8333, 0.4934], ["Ga", 0.5, 0.0, 0.4934], ["Ga", 0.6667, 0.3333, 0.4934], ["Ga", 0.8333, 0.6667, 0.4934], ["Ga", 0.8333, 0.1667, 0.4934], ["N", 0.1667, 0.6667, 0.4796], ["N", 0.3333, 1.0, 0.4796], ["N", 0.1667, 0.1667, 0.4796], ["N", 0.3333, 0.5, 0.4796], ["N", 0.5, 0.8333, 0.4796], ["N", 0.5, 0.3333, 0.4796], ["N", 0.6667, 0.6667, 0.4796], ["N", 0.8333, 1.0, 0.4796], ["N", 0.6667, 0.1667, 0.4796], ["N", 0.8333, 0.5, 0.4796], ["N", 0.0, 0.8333, 0.4796], ["N", 1.0, 0.3333, 0.4796], ["Ga", 0.1667, 0.6667, 0.4374], ["Ga", 0.3333, 1.0, 0.4374], ["Ga", 0.1667, 0.1667, 0.4374], ["Ga", 0.3333, 0.5, 0.4374], ["Ga", 0.5, 0.8333, 0.4374], ["Ga", 0.5, 0.3333, 0.4374], ["Ga", 0.6667, 0.6667, 0.4374], ["Ga", 0.8333, 1.0, 0.4374], ["Ga", 0.6667, 0.1667, 0.4374], ["Ga", 0.8333, 0.5, 0.4374], ["Ga", 0.0, 0.8333, 0.4374], ["Ga", 1.0, 0.3333, 0.4374], ["N", 0.0, 0.5, 0.4235], ["N", 0.1667, 0.8333, 0.4235], ["N", 0.0, 0.0, 0.4235], ["N", 0.1667, 0.3333, 0.4235], ["N", 0.3333, 0.6667, 0.4235], ["N", 0.3333, 0.1667, 0.4235], ["N", 0.5, 0.5, 0.4235], ["N", 0.6667, 0.8333, 0.4235], ["N", 0.5, 0.0, 0.4235], ["N", 0.6667, 0.3333, 0.4235], ["N", 0.8333, 0.6667, 0.4235], ["N", 0.8333, 0.1667, 0.4235], ["Ga", 0.0, 0.5, 0.3813], ["Ga", 0.1667, 0.8333, 0.3813], ["Ga", 0.0, 0.0, 0.3813], ["Ga", 0.1667, 0.3333, 0.3813], ["Ga", 0.3333, 0.6667, 0.3813], ["Ga", 0.3333, 0.1667, 0.3813], ["Ga", 0.5, 0.5, 0.3813], ["Ga", 0.6667, 0.8333, 0.3813], ["Ga", 0.5, 0.0, 0.3813], ["Ga", 0.6667, 0.3333, 0.3813], ["Ga", 0.8333, 0.6667, 0.3813], ["Ga", 0.8333, 0.1667, 0.3813], ["N", 0.1667, 0.6667, 0.3675], ["N", 0.3333, 1.0, 0.3675], ["N", 0.1667, 0.1667, 0.3675], ["N", 0.3333, 0.5, 0.3675], ["N", 0.5, 0.8333, 0.3675], ["N", 0.5, 0.3333, 0.3675], ["N", 0.6667, 0.6667, 0.3675], ["N", 0.8333, 1.0, 0.3675], ["N", 0.6667, 0.1667, 0.3675], ["N", 0.8333, 0.5, 0.3675], ["N", 0.0, 0.8333, 0.3675], ["N", 1.0, 0.3333, 0.3675], ["H", 0.3333, 1.0, 0.3455], ["H", 0.1667, 0.1667, 0.3455], ["H", 0.3333, 0.5, 0.3455], ["H", 0.5, 0.8333, 0.3455], ["H", 0.6667, 0.6667, 0.3455], ["H", 0.6667, 0.1667, 0.3455], ["H", 0.8333, 0.5, 0.3455], ["H", 0.0, 0.8333, 0.3455], ["H", 1.0, 0.3333, 0.3455], ["Ga", 0.0012, 0.4962, 0.9979], ["Ga", 0.1698, 0.8335, 0.0052], ["Ga", 0.999, 0.9943, 0.0096], ["Ga", 0.1904, 0.3326, 0.0], ["Ga", 0.3509, 0.6684, 0.9966], ["Ga", 0.3379, 0.1781, 0.0011], ["Ga", 0.5072, 0.4821, 0.9949], ["Ga", 0.6685, 0.8401, 0.9982], ["Ga", 0.4942, 0.9976, 0.9988], ["Ga", 0.6666, 0.3208, 0.0006], ["Ga", 0.8295, 0.6588, 0.9985], ["Ga", 0.8446, 0.1666, 0.9998], ["N", 0.1732, 0.6631, 0.0113], ["N", 0.3333, 0.0061, 0.0147], ["N", 0.1637, 0.1595, 0.0166], ["N", 0.3462, 0.5053, 0.0131], ["N", 0.5002, 0.836, 0.0134], ["N", 0.5094, 0.33, 0.0161], ["N", 0.667, 0.6684, 0.011], ["N", 0.8341, 0.9974, 0.0151], ["N", 0.6713, 0.1563, 0.0133], ["N", 0.836, 0.495, 0.0127], ["N", 0.9983, 0.8268, 0.0157], ["N", 0.0139, 0.3353, 0.0119], ["Ga", 0.1682, 0.6638, 0.0553], ["Ga", 0.3349, 0.0025, 0.0566], ["Ga", 0.1681, 0.1679, 0.0581], ["Ga", 0.3364, 0.5019, 0.0551], ["Ga", 0.4994, 0.8333, 0.0554], ["Ga", 0.5017, 0.3346, 0.0567], ["Ga", 0.6656, 0.6663, 0.0541], ["Ga", 0.8305, 0.9993, 0.0572], ["Ga", 0.6667, 0.1651, 0.0556], ["Ga", 0.8336, 0.4992, 0.0553], ["Ga", 0.9989, 0.8305, 0.0579], ["Ga", 0.0024, 0.3339, 0.055], ["N", 0.0, 0.5, 0.0699], ["N", 0.1667, 0.8333, 0.0699], ["N", 0.0, 0.0, 0.0699], ["N", 0.1667, 0.3333, 0.0699], ["N", 0.3333, 0.6667, 0.0699], ["N", 0.3333, 0.1667, 0.0699], ["N", 0.5, 0.5, 0.0699], ["N", 0.6667, 0.8333, 0.0699], ["N", 0.5, 0.0, 0.0699], ["N", 0.6667, 0.3333, 0.0699], ["N", 0.8333, 0.6667, 0.0699], ["N", 0.8333, 0.1667, 0.0699], ["Ga", 0.0, 0.5, 0.1121], ["Ga", 0.1667, 0.8333, 0.1121], ["Ga", 0.0, 0.0, 0.1121], ["Ga", 0.1667, 0.3333, 0.1121], ["Ga", 0.3333, 0.6667, 0.1121], ["Ga", 0.3333, 0.1667, 0.1121], ["Ga", 0.5, 0.5, 0.1121], ["Ga", 0.6667, 0.8333, 0.1121], ["Ga", 0.5, 0.0, 0.1121], ["Ga", 0.6667, 0.3333, 0.1121], ["Ga", 0.8333, 0.6667, 0.1121], ["Ga", 0.8333, 0.1667, 0.1121], ["N", 0.1667, 0.6667, 0.1259], ["N", 0.3333, 1.0, 0.1259], ["N", 0.1667, 0.1667, 0.1259], ["N", 0.3333, 0.5, 0.1259], ["N", 0.5, 0.8333, 0.1259], ["N", 0.5, 0.3333, 0.1259], ["N", 0.6667, 0.6667, 0.1259], ["N", 0.8333, 1.0, 0.1259], ["N", 0.6667, 0.1667, 0.1259], ["N", 0.8333, 0.5, 0.1259], ["N", 0.0, 0.8333, 0.1259], ["N", 1.0, 0.3333, 0.1259], ["Ga", 0.1667, 0.6667, 0.1681], ["Ga", 0.3333, 1.0, 0.1681], ["Ga", 0.1667, 0.1667, 0.1681], ["Ga", 0.3333, 0.5, 0.1681], ["Ga", 0.5, 0.8333, 0.1681], ["Ga", 0.5, 0.3333, 0.1681], ["Ga", 0.6667, 0.6667, 0.1681], ["Ga", 0.8333, 1.0, 0.1681], ["Ga", 0.6667, 0.1667, 0.1681], ["Ga", 0.8333, 0.5, 0.1681], ["Ga", 0.0, 0.8333, 0.1681], ["Ga", 1.0, 0.3333, 0.1681], ["N", 0.0, 0.5, 0.182], ["N", 0.1667, 0.8333, 0.182], ["N", 0.0, 0.0, 0.182], ["N", 0.1667, 0.3333, 0.182], ["N", 0.3333, 0.6667, 0.182], ["N", 0.3333, 0.1667, 0.182], ["N", 0.5, 0.5, 0.182], ["N", 0.6667, 0.8333, 0.182], ["N", 0.5, 0.0, 0.182], ["N", 0.6667, 0.3333, 0.182], ["N", 0.8333, 0.6667, 0.182], ["N", 0.8333, 0.1667, 0.182], ["Ga", 0.0, 0.5, 0.2242], ["Ga", 0.1667, 0.8333, 0.2242], ["Ga", 0.0, 0.0, 0.2242], ["Ga", 0.1667, 0.3333, 0.2242], ["Ga", 0.3333, 0.6667, 0.2242], ["Ga", 0.3333, 0.1667, 0.2242], ["Ga", 0.5, 0.5, 0.2242], ["Ga", 0.6667, 0.8333, 0.2242], ["Ga", 0.5, 0.0, 0.2242], ["Ga", 0.6667, 0.3333, 0.2242], ["Ga", 0.8333, 0.6667, 0.2242], ["Ga", 0.8333, 0.1667, 0.2242], ["N", 0.1667, 0.6667, 0.238], ["N", 0.3333, 1.0, 0.238], ["N", 0.1667, 0.1667, 0.238], ["N", 0.3333, 0.5, 0.238], ["N", 0.5, 0.8333, 0.238], ["N", 0.5, 0.3333, 0.238], ["N", 0.6667, 0.6667, 0.238], ["N", 0.8333, 1.0, 0.238], ["N", 0.6667, 0.1667, 0.238], ["N", 0.8333, 0.5, 0.238], ["N", 0.0, 0.8333, 0.238], ["N", 1.0, 0.3333, 0.238], ["H", 0.3333, 1.0, 0.26], ["H", 0.1667, 0.1667, 0.26], ["H", 0.3333, 0.5, 0.26], ["H", 0.5, 0.8333, 0.26], ["H", 0.6667, 0.6667, 0.26], ["H", 0.6667, 0.1667, 0.26], ["H", 0.8333, 0.5, 0.26], ["H", 0.0, 0.8333, 0.26], ["H", 1.0, 0.3333, 0.26], ["O", 0.5571, 0.0166, 0.6462], ["N", 0.0635, 0.5358, 0.6455], ["N", 0.9066, 0.9391, 0.8239], ["B", 0.335, 0.7153, 0.7572], ["B", 0.7107, 0.5748, 0.8106], ["N", 0.8701, 0.9997, 0.912], ["Si", 0.3222, 0.1019, 0.9061], ["Si", 0.6911, 0.1838, 0.654], ["Si", 0.0106, 0.5251, 0.6811], ["N", 0.0026, 0.0418, 0.7317], ["B", 0.35, 0.5455, 0.9403], ["N", 0.892, 0.8614, 0.6723], ["B", 0.9457, 0.8999, 0.7445], ["O", 0.5801, 0.1057, 0.8644], ["Si", 0.8415, 0.304, 0.8155], ["O", 0.3708, 0.0088, 0.7568], ["B", 0.9536, 0.0937, 0.8874], ["N", 0.6208, 0.546, 0.8881], ["Si", 0.7382, 0.8522, 0.8953], ["N", 0.9936, 0.4726, 0.9539], ["N", 0.2438, 0.5067, 0.8122], ["N", 0.4202, 0.409, 0.7939], ["Si", 0.0125, 0.2519, 0.7843], ["Si", 0.2096, 0.9659, 0.6752], ["O", 0.8888, 0.1576, 0.9614], ["Si", 0.4658, 0.4569, 0.7003], ["N", 0.1572, 0.6894, 0.8252], ["N", 0.8392, 0.207, 0.6408], ["Si", 0.9729, 0.352, 0.8723], ["O", 0.7578, 0.1393, 0.8217], ["N", 0.2634, 0.935, 0.9171], ["O", 0.3033, 0.3406, 0.6929], ["N", 0.956, 0.775, 0.736], ["N", 0.3911, 0.0798, 0.6762], ["O", 0.7287, 0.3293, 0.7947], ["B", 0.3945, 0.1454, 0.754], ["N", 0.3533, 0.5915, 0.7569], ["B", 0.5565, 0.2177, 0.7953], ["O", 0.7755, 0.3279, 0.7413], ["O", 0.924, 0.7039, 0.9634], ["N", 0.7743, 0.6495, 0.6478], ["O", 0.2465, 0.1837, 0.9206], ["N", 0.6656, 0.8913, 0.9586], ["N", 0.9334, 0.104, 0.6858], ["N", 0.4166, 0.4858, 0.9228], ["O", 0.9096, 0.0952, 0.7778], ["Si", 0.2622, 0.7617, 0.7071], ["N", 0.7551, 0.4633, 0.9202], ["B", 0.677, 0.423, 0.9487], ["N", 0.0478, 0.7017, 0.9214], ["N", 0.6577, 0.1506, 0.691], ["Si", 0.2259, 0.2424, 0.6644], ["Si", 0.9291, 0.5194, 0.9229], ["B", 0.7572, 0.7818, 0.6587], ["O", 0.1949, 0.7627, 0.8782], ["B", 0.0888, 0.4347, 0.9482], ["N", 0.174, 0.8553, 0.7045], ["Si", 0.4973, 0.6351, 0.7353], ["N", 0.3495, 0.2476, 0.642], ["B", 0.1442, 0.7616, 0.8523], ["B", 0.0523, 0.7357, 0.8154], ["O", 0.5271, 0.5257, 0.6405], ["B", 0.3995, 0.3121, 0.8185], ["O", 0.4841, 0.1836, 0.9161], ["B", 0.4492, 0.9749, 0.7737], ["B", 0.2017, 0.6004, 0.8182], ["O", 0.9773, 0.4551, 0.8968], ["N", 0.3429, 0.6639, 0.6461], ["N", 0.8586, 0.8512, 0.7692], ["Si", 0.3, 0.3272, 0.9386], ["Si", 0.9628, 0.9035, 0.8524], ["B", 0.8124, 0.3371, 0.7693], ["B", 0.9196, 0.0944, 0.7163], ["Si", 0.7815, 0.0394, 0.9395], ["O", 0.1765, 0.8454, 0.9635], ["N", 0.9464, 0.6337, 0.692], ["Si", 0.542, 0.4228, 0.7675], ["N", 0.49, 0.2483, 0.822], ["B", 0.5748, 0.8445, 0.7722], ["N", 0.5123, 0.4865, 0.7366], ["Si", 0.4847, 0.2573, 0.6615], ["B", 0.551, 0.5843, 0.9097], ["Si", 0.182, 0.3585, 0.8362], ["N", 0.1114, 0.8384, 0.648], ["N", 0.3288, 0.308, 0.9732], ["Si", 0.9454, 0.7386, 0.664], ["Si", 0.4813, 0.7321, 0.6706], ["N", 0.0688, 0.0726, 0.8716], ["O", 0.9819, 0.6963, 0.7907], ["B", 0.206, 0.6057, 0.6581], ["N", 0.4388, 0.005, 0.959], ["N", 0.6489, 0.2905, 0.9605], ["Si", 0.8347, 0.9476, 0.7951], ["N", 0.7089, 0.5578, 0.7804], ["B", 0.0274, 0.7535, 0.7126], ["O", 0.6446, 0.5096, 0.9637], ["B", 0.5608, 0.7677, 0.9439], ["Si", 0.9666, 0.2495, 0.6653], ["Si", 0.5713, 0.1443, 0.9394], ["O", 0.0399, 0.2577, 0.8191], ["N", 0.3326, 0.1319, 0.8699], ["N", 0.9294, 0.352, 0.6905], ["N", 0.4181, 0.6732, 0.9555], ["N", 0.1321, 0.0682, 0.6748], ["Si", 0.159, 0.1701, 0.745], ["O", 0.6102, 0.7804, 0.7504], ["Si", 0.5103, 0.2071, 0.8578], ["B", 0.0433, 0.7539, 0.9497], ["N", 0.9346, 0.351, 0.7831], ["B", 0.2213, 0.1593, 0.8602], ["N", 0.6252, 0.2815, 0.6416], ["N", 0.487, 0.6263, 0.698], ["O", 0.2329, 0.7162, 0.7412], ["O", 0.6361, 0.3461, 0.8737], ["B", 0.7205, 0.6431, 0.866], ["N", 0.1614, 0.3043, 0.7649], ["O", 0.9089, 0.3941, 0.8439], ["N", 0.5183, 0.2577, 0.7674], ["N", 0.0569, 0.8131, 0.8412], ["N", 0.4414, 0.8398, 0.7699], ["N", 0.8194, 0.7859, 0.8745], ["N", 0.1202, 0.2929, 0.648], ["N", 0.2955, 0.1638, 0.7393], ["B", 0.6282, 0.5247, 0.6561], ["N", 0.6658, 0.9248, 0.7944], ["N", 0.4335, 0.8451, 0.6929], ["N", 0.6778, 0.0973, 0.9205], ["N", 0.6431, 0.8041, 0.6518], ["N", 0.7194, 0.5959, 0.8375], ["N", 0.2015, 0.4205, 0.9441], ["B", 0.6679, 0.4468, 0.8942], ["N", 0.6051, 0.7294, 0.9169], ["O", 0.8447, 0.1454, 0.7299], ["B", 0.1652, 0.7985, 0.9051], ["B", 0.9853, 0.0093, 0.6777], ["O", 0.6594, 0.9213, 0.8759], ["N", 0.1856, 0.608, 0.6894], ["Si", 0.7965, 0.2457, 0.7134], ["Si", 0.867, 0.703, 0.7687], ["N", 0.5742, 0.4204, 0.6804], ["B", 0.6508, 0.041, 0.8045], ["Si", 0.6926, 0.0791, 0.8837], ["O", 0.1385, 0.4028, 0.8658], ["N", 0.548, 0.0736, 0.7939], ["Si", 0.4974, 0.0104, 0.6815], ["B", 0.3032, 0.9312, 0.9473], ["N", 0.2788, 0.278, 0.8385], ["Si", 0.3039, 0.4571, 0.7801], ["N", 0.8859, 0.1781, 0.8781]]}, "structure_after_r2scan": {"lattice_angstrom": [[9.567, 5.524, 0.0], [-9.567, 5.524, 0.0], [0.0, 0.0, 46.338]], "sites_fractional": [["Ga", 0.0047, 0.5037, 0.6073], ["Ga", 0.1576, 0.8321, 0.6091], ["Ga", 0.9961, 0.9972, 0.5992], ["Ga", 0.1569, 0.3313, 0.608], ["Ga", 0.332, 0.6665, 0.6063], ["Ga", 0.3316, 0.1751, 0.6053], ["Ga", 0.4937, 0.4984, 0.6023], ["Ga", 0.6555, 0.8276, 0.6094], ["Ga", 0.4993, 0.0006, 0.6052], ["Ga", 0.6595, 0.3288, 0.6031], ["Ga", 0.8161, 0.6594, 0.6049], ["Ga", 0.8346, 0.1716, 0.6024], ["N", 0.1682, 0.6739, 0.5921], ["N", 0.3292, 0.0012, 0.5945], ["N", 0.1607, 0.1661, 0.5912], ["N", 0.3242, 0.4952, 0.5919], ["N", 0.4985, 0.8344, 0.5923], ["N", 0.4981, 0.3349, 0.5891], ["N", 0.6603, 0.6704, 0.5902], ["N", 0.8264, 0.9953, 0.593], ["N", 0.6628, 0.1627, 0.5896], ["N", 0.8322, 0.4996, 0.593], ["N", 0.9896, 0.8263, 0.5917], ["N", 0.0011, 0.3385, 0.5903], ["Ga", 0.1672, 0.6679, 0.5504], ["Ga", 0.3325, 0.9996, 0.5507], ["Ga", 0.1675, 0.1688, 0.549], ["Ga", 0.3311, 0.4991, 0.5499], ["Ga", 0.5001, 0.8331, 0.5501], ["Ga", 0.5001, 0.3337, 0.5483], ["Ga", 0.6663, 0.668, 0.549], ["Ga", 0.8302, 0.9983, 0.5494], ["Ga", 0.6656, 0.1659, 0.5485], ["Ga", 0.8343, 0.4999, 0.5501], ["Ga", 0.9992, 0.8307, 0.5491], ["Ga", 0.0017, 0.3355, 0.5492], ["N", 0.0, 0.5, 0.5356], ["N", 0.1667, 0.8333, 0.5356], ["N", 0.0, 0.0, 0.5356], ["N", 0.1667, 0.3333, 0.5356], ["N", 0.3333, 0.6667, 0.5356], ["N", 0.3333, 0.1667, 0.5356], ["N", 0.5, 0.5, 0.5356], ["N", 0.6667, 0.8333, 0.5356], ["N", 0.5, 0.0, 0.5356], ["N", 0.6667, 0.3333, 0.5356], ["N", 0.8333, 0.6667, 0.5356], ["N", 0.8333, 0.1667, 0.5356], ["Ga", 0.0, 0.5, 0.4934], ["Ga", 0.1667, 0.8333, 0.4934], ["Ga", 0.0, 0.0, 0.4934], ["Ga", 0.1667, 0.3333, 0.4934], ["Ga", 0.3333, 0.6667, 0.4934], ["Ga", 0.3333, 0.1667, 0.4934], ["Ga", 0.5, 0.5, 0.4934], ["Ga", 0.6667, 0.8333, 0.4934], ["Ga", 0.5, 0.0, 0.4934], ["Ga", 0.6667, 0.3333, 0.4934], ["Ga", 0.8333, 0.6667, 0.4934], ["Ga", 0.8333, 0.1667, 0.4934], ["N", 0.1667, 0.6667, 0.4796], ["N", 0.3333, 1.0, 0.4796], ["N", 0.1667, 0.1667, 0.4796], ["N", 0.3333, 0.5, 0.4796], ["N", 0.5, 0.8333, 0.4796], ["N", 0.5, 0.3333, 0.4796], ["N", 0.6667, 0.6667, 0.4796], ["N", 0.8333, 1.0, 0.4796], ["N", 0.6667, 0.1667, 0.4796], ["N", 0.8333, 0.5, 0.4796], ["N", 0.0, 0.8333, 0.4796], ["N", 1.0, 0.3333, 0.4796], ["Ga", 0.1667, 0.6667, 0.4374], ["Ga", 0.3333, 1.0, 0.4374], ["Ga", 0.1667, 0.1667, 0.4374], ["Ga", 0.3333, 0.5, 0.4374], ["Ga", 0.5, 0.8333, 0.4374], ["Ga", 0.5, 0.3333, 0.4374], ["Ga", 0.6667, 0.6667, 0.4374], ["Ga", 0.8333, 1.0, 0.4374], ["Ga", 0.6667, 0.1667, 0.4374], ["Ga", 0.8333, 0.5, 0.4374], ["Ga", 0.0, 0.8333, 0.4374], ["Ga", 1.0, 0.3333, 0.4374], ["N", 0.0, 0.5, 0.4235], ["N", 0.1667, 0.8333, 0.4235], ["N", 0.0, 0.0, 0.4235], ["N", 0.1667, 0.3333, 0.4235], ["N", 0.3333, 0.6667, 0.4235], ["N", 0.3333, 0.1667, 0.4235], ["N", 0.5, 0.5, 0.4235], ["N", 0.6667, 0.8333, 0.4235], ["N", 0.5, 0.0, 0.4235], ["N", 0.6667, 0.3333, 0.4235], ["N", 0.8333, 0.6667, 0.4235], ["N", 0.8333, 0.1667, 0.4235], ["Ga", 0.0, 0.5, 0.3813], ["Ga", 0.1667, 0.8333, 0.3813], ["Ga", 0.0, 0.0, 0.3813], ["Ga", 0.1667, 0.3333, 0.3813], ["Ga", 0.3333, 0.6667, 0.3813], ["Ga", 0.3333, 0.1667, 0.3813], ["Ga", 0.5, 0.5, 0.3813], ["Ga", 0.6667, 0.8333, 0.3813], ["Ga", 0.5, 0.0, 0.3813], ["Ga", 0.6667, 0.3333, 0.3813], ["Ga", 0.8333, 0.6667, 0.3813], ["Ga", 0.8333, 0.1667, 0.3813], ["N", 0.1667, 0.6667, 0.3675], ["N", 0.3333, 1.0, 0.3675], ["N", 0.1667, 0.1667, 0.3675], ["N", 0.3333, 0.5, 0.3675], ["N", 0.5, 0.8333, 0.3675], ["N", 0.5, 0.3333, 0.3675], ["N", 0.6667, 0.6667, 0.3675], ["N", 0.8333, 1.0, 0.3675], ["N", 0.6667, 0.1667, 0.3675], ["N", 0.8333, 0.5, 0.3675], ["N", 0.0, 0.8333, 0.3675], ["N", 1.0, 0.3333, 0.3675], ["H", 0.3333, 1.0, 0.3455], ["H", 0.1667, 0.1667, 0.3455], ["H", 0.3333, 0.5, 0.3455], ["H", 0.5, 0.8333, 0.3455], ["H", 0.6667, 0.6667, 0.3455], ["H", 0.6667, 0.1667, 0.3455], ["H", 0.8333, 0.5, 0.3455], ["H", 0.0, 0.8333, 0.3455], ["H", 1.0, 0.3333, 0.3455], ["Ga", 0.001, 0.4987, 0.9979], ["Ga", 0.1693, 0.8353, 0.0052], ["Ga", 0.9992, 0.9956, 0.0091], ["Ga", 0.1911, 0.3355, 0.0001], ["Ga", 0.3506, 0.6712, 0.9969], ["Ga", 0.3387, 0.1802, 0.0009], ["Ga", 0.5065, 0.4837, 0.9954], ["Ga", 0.6686, 0.8434, 0.9983], ["Ga", 0.4951, 0.0006, 0.9989], ["Ga", 0.6673, 0.3235, 0.0009], ["Ga", 0.8251, 0.6567, 0.9975], ["Ga", 0.8452, 0.1692, 0.9999], ["N", 0.1733, 0.6652, 0.0116], ["N", 0.3333, 0.0075, 0.0149], ["N", 0.164, 0.1613, 0.0164], ["N", 0.3465, 0.5078, 0.0135], ["N", 0.5004, 0.8387, 0.0137], ["N", 0.5097, 0.3316, 0.0164], ["N", 0.667, 0.6718, 0.0114], ["N", 0.8351, 0.0001, 0.0151], ["N", 0.6721, 0.1586, 0.0135], ["N", 0.8363, 0.4968, 0.013], ["N", 0.9976, 0.828, 0.0155], ["N", 0.0143, 0.3378, 0.0121], ["Ga", 0.1681, 0.664, 0.0551], ["Ga", 0.3349, 0.0028, 0.0565], ["Ga", 0.1679, 0.1678, 0.0578], ["Ga", 0.3365, 0.5023, 0.0552], ["Ga", 0.4994, 0.8337, 0.0554], ["Ga", 0.5017, 0.3347, 0.0568], ["Ga", 0.6658, 0.6669, 0.0541], ["Ga", 0.8307, 0.9995, 0.057], ["Ga", 0.6667, 0.1653, 0.0555], ["Ga", 0.8337, 0.4998, 0.0553], ["Ga", 0.9985, 0.8306, 0.0574], ["Ga", 0.0026, 0.3345, 0.0549], ["N", 0.0, 0.5, 0.0699], ["N", 0.1667, 0.8333, 0.0699], ["N", 0.0, 0.0, 0.0699], ["N", 0.1667, 0.3333, 0.0699], ["N", 0.3333, 0.6667, 0.0699], ["N", 0.3333, 0.1667, 0.0699], ["N", 0.5, 0.5, 0.0699], ["N", 0.6667, 0.8333, 0.0699], ["N", 0.5, 0.0, 0.0699], ["N", 0.6667, 0.3333, 0.0699], ["N", 0.8333, 0.6667, 0.0699], ["N", 0.8333, 0.1667, 0.0699], ["Ga", 0.0, 0.5, 0.1121], ["Ga", 0.1667, 0.8333, 0.1121], ["Ga", 0.0, 0.0, 0.1121], ["Ga", 0.1667, 0.3333, 0.1121], ["Ga", 0.3333, 0.6667, 0.1121], ["Ga", 0.3333, 0.1667, 0.1121], ["Ga", 0.5, 0.5, 0.1121], ["Ga", 0.6667, 0.8333, 0.1121], ["Ga", 0.5, 0.0, 0.1121], ["Ga", 0.6667, 0.3333, 0.1121], ["Ga", 0.8333, 0.6667, 0.1121], ["Ga", 0.8333, 0.1667, 0.1121], ["N", 0.1667, 0.6667, 0.1259], ["N", 0.3333, 1.0, 0.1259], ["N", 0.1667, 0.1667, 0.1259], ["N", 0.3333, 0.5, 0.1259], ["N", 0.5, 0.8333, 0.1259], ["N", 0.5, 0.3333, 0.1259], ["N", 0.6667, 0.6667, 0.1259], ["N", 0.8333, 1.0, 0.1259], ["N", 0.6667, 0.1667, 0.1259], ["N", 0.8333, 0.5, 0.1259], ["N", 0.0, 0.8333, 0.1259], ["N", 1.0, 0.3333, 0.1259], ["Ga", 0.1667, 0.6667, 0.1681], ["Ga", 0.3333, 1.0, 0.1681], ["Ga", 0.1667, 0.1667, 0.1681], ["Ga", 0.3333, 0.5, 0.1681], ["Ga", 0.5, 0.8333, 0.1681], ["Ga", 0.5, 0.3333, 0.1681], ["Ga", 0.6667, 0.6667, 0.1681], ["Ga", 0.8333, 1.0, 0.1681], ["Ga", 0.6667, 0.1667, 0.1681], ["Ga", 0.8333, 0.5, 0.1681], ["Ga", 0.0, 0.8333, 0.1681], ["Ga", 1.0, 0.3333, 0.1681], ["N", 0.0, 0.5, 0.182], ["N", 0.1667, 0.8333, 0.182], ["N", 0.0, 0.0, 0.182], ["N", 0.1667, 0.3333, 0.182], ["N", 0.3333, 0.6667, 0.182], ["N", 0.3333, 0.1667, 0.182], ["N", 0.5, 0.5, 0.182], ["N", 0.6667, 0.8333, 0.182], ["N", 0.5, 0.0, 0.182], ["N", 0.6667, 0.3333, 0.182], ["N", 0.8333, 0.6667, 0.182], ["N", 0.8333, 0.1667, 0.182], ["Ga", 0.0, 0.5, 0.2242], ["Ga", 0.1667, 0.8333, 0.2242], ["Ga", 0.0, 0.0, 0.2242], ["Ga", 0.1667, 0.3333, 0.2242], ["Ga", 0.3333, 0.6667, 0.2242], ["Ga", 0.3333, 0.1667, 0.2242], ["Ga", 0.5, 0.5, 0.2242], ["Ga", 0.6667, 0.8333, 0.2242], ["Ga", 0.5, 0.0, 0.2242], ["Ga", 0.6667, 0.3333, 0.2242], ["Ga", 0.8333, 0.6667, 0.2242], ["Ga", 0.8333, 0.1667, 0.2242], ["N", 0.1667, 0.6667, 0.238], ["N", 0.3333, 1.0, 0.238], ["N", 0.1667, 0.1667, 0.238], ["N", 0.3333, 0.5, 0.238], ["N", 0.5, 0.8333, 0.238], ["N", 0.5, 0.3333, 0.238], ["N", 0.6667, 0.6667, 0.238], ["N", 0.8333, 1.0, 0.238], ["N", 0.6667, 0.1667, 0.238], ["N", 0.8333, 0.5, 0.238], ["N", 0.0, 0.8333, 0.238], ["N", 1.0, 0.3333, 0.238], ["H", 0.3333, 1.0, 0.26], ["H", 0.1667, 0.1667, 0.26], ["H", 0.3333, 0.5, 0.26], ["H", 0.5, 0.8333, 0.26], ["H", 0.6667, 0.6667, 0.26], ["H", 0.6667, 0.1667, 0.26], ["H", 0.8333, 0.5, 0.26], ["H", 0.0, 0.8333, 0.26], ["H", 1.0, 0.3333, 0.26], ["O", 0.5533, 0.0166, 0.6467], ["N", 0.0605, 0.5356, 0.6461], ["N", 0.902, 0.9496, 0.8258], ["B", 0.3303, 0.7161, 0.7579], ["B", 0.7059, 0.5725, 0.8114], ["N", 0.8678, 0.0052, 0.9124], ["Si", 0.3228, 0.1095, 0.9067], ["Si", 0.6886, 0.1839, 0.6547], ["Si", 0.0072, 0.525, 0.6818], ["N", 0.9962, 0.0399, 0.7327], ["B", 0.35, 0.5508, 0.941], ["N", 0.8901, 0.8615, 0.6734], ["B", 0.9394, 0.899, 0.7458], ["O", 0.5769, 0.1106, 0.8654], ["Si", 0.8362, 0.3049, 0.816], ["O", 0.3556, 0.0049, 0.7603], ["B", 0.9516, 0.0997, 0.8875], ["N", 0.619, 0.5511, 0.8888], ["Si", 0.7362, 0.8575, 0.8956], ["N", 0.994, 0.4777, 0.9541], ["N", 0.2422, 0.5104, 0.8125], ["N", 0.4156, 0.4099, 0.7943], ["Si", 0.0073, 0.2533, 0.7849], ["Si", 0.2068, 0.9666, 0.6762], ["O", 0.888, 0.1616, 0.9616], ["Si", 0.4648, 0.4589, 0.701], ["N", 0.1526, 0.6907, 0.8261], ["N", 0.8362, 0.2059, 0.6415], ["Si", 0.9714, 0.3576, 0.872], ["O", 0.752, 0.1408, 0.8228], ["N", 0.2672, 0.9431, 0.9178], ["O", 0.3027, 0.3432, 0.693], ["N", 0.9484, 0.7727, 0.7369], ["N", 0.3883, 0.0803, 0.6773], ["O", 0.7224, 0.3282, 0.7953], ["B", 0.3854, 0.1429, 0.7558], ["N", 0.349, 0.5925, 0.7571], ["B", 0.5508, 0.2172, 0.7962], ["O", 0.7703, 0.3286, 0.7419], ["O", 0.9302, 0.7026, 0.9638], ["N", 0.7736, 0.6492, 0.6481], ["O", 0.2437, 0.1871, 0.9218], ["N", 0.664, 0.8973, 0.9591], ["N", 0.9297, 0.1033, 0.6868], ["N", 0.4173, 0.4915, 0.9238], ["O", 0.9018, 0.0968, 0.7788], ["Si", 0.2583, 0.7622, 0.7079], ["N", 0.7568, 0.4712, 0.9205], ["B", 0.6821, 0.431, 0.9492], ["N", 0.0544, 0.7084, 0.9215], ["N", 0.6548, 0.1503, 0.6915], ["Si", 0.2234, 0.2419, 0.6651], ["Si", 0.9315, 0.527, 0.9227], ["B", 0.7567, 0.784, 0.6596], ["O", 0.2016, 0.7765, 0.878], ["B", 0.0875, 0.4382, 0.9481], ["N", 0.1689, 0.8551, 0.7053], ["Si", 0.4946, 0.6365, 0.7362], ["N", 0.3464, 0.2456, 0.6426], ["B", 0.1447, 0.7694, 0.8525], ["B", 0.0457, 0.7357, 0.8165], ["O", 0.5263, 0.5231, 0.6406], ["B", 0.3961, 0.3148, 0.8191], ["O", 0.484, 0.1959, 0.9175], ["B", 0.4395, 0.9727, 0.7759], ["B", 0.1999, 0.6043, 0.8187], ["O", 0.9787, 0.4622, 0.8967], ["N", 0.3411, 0.6655, 0.6469], ["N", 0.8561, 0.8526, 0.7711], ["Si", 0.301, 0.3323, 0.9391], ["Si", 0.9604, 0.9081, 0.8531], ["B", 0.8077, 0.3381, 0.7699], ["B", 0.913, 0.0928, 0.7174], ["Si", 0.7796, 0.0448, 0.9394], ["O", 0.1807, 0.8499, 0.9639], ["N", 0.9434, 0.6338, 0.6927], ["Si", 0.5368, 0.4215, 0.7682], ["N", 0.4872, 0.252, 0.8228], ["B", 0.5683, 0.8444, 0.7736], ["N", 0.5089, 0.4875, 0.7372], ["Si", 0.482, 0.2571, 0.6623], ["B", 0.5499, 0.5907, 0.91], ["Si", 0.1792, 0.3624, 0.8362], ["N", 0.1092, 0.8409, 0.6483], ["N", 0.3328, 0.3133, 0.9737], ["Si", 0.9437, 0.7387, 0.6647], ["Si", 0.4794, 0.7335, 0.6714], ["N", 0.0676, 0.0781, 0.8725], ["O", 0.9762, 0.695, 0.7916], ["B", 0.2037, 0.6067, 0.6588], ["N", 0.4415, 0.0149, 0.9597], ["N", 0.6531, 0.2985, 0.9609], ["Si", 0.8291, 0.9497, 0.7964], ["N", 0.7033, 0.5567, 0.7812], ["B", 0.022, 0.7528, 0.7138], ["O", 0.6526, 0.5179, 0.9654], ["B", 0.5591, 0.7738, 0.9442], ["Si", 0.9632, 0.2482, 0.6662], ["Si", 0.5729, 0.153, 0.9396], ["O", 0.0355, 0.2605, 0.8197], ["N", 0.3319, 0.1395, 0.8708], ["N", 0.926, 0.3516, 0.6912], ["N", 0.4168, 0.6784, 0.9562], ["N", 0.1299, 0.0691, 0.6761], ["Si", 0.1534, 0.1688, 0.7461], ["O", 0.6055, 0.7825, 0.7514], ["Si", 0.5091, 0.2133, 0.8584], ["B", 0.0491, 0.7571, 0.9498], ["N", 0.9301, 0.3531, 0.7837], ["B", 0.2192, 0.165, 0.8607], ["N", 0.6226, 0.2814, 0.6422], ["N", 0.4873, 0.6287, 0.6986], ["O", 0.2277, 0.7159, 0.7418], ["O", 0.6367, 0.3517, 0.8744], ["B", 0.7191, 0.6477, 0.8663], ["N", 0.1562, 0.3042, 0.7657], ["O", 0.9033, 0.397, 0.8442], ["N", 0.5115, 0.2556, 0.7683], ["N", 0.0536, 0.8169, 0.8418], ["N", 0.4351, 0.8395, 0.7712], ["N", 0.8172, 0.7901, 0.8752], ["N", 0.1163, 0.2902, 0.6484], ["N", 0.2897, 0.1628, 0.7402], ["B", 0.627, 0.5238, 0.6564], ["N", 0.6587, 0.9235, 0.7961], ["N", 0.4299, 0.8455, 0.6937], ["N", 0.6767, 0.1032, 0.9209], ["N", 0.6414, 0.8035, 0.6522], ["N", 0.7204, 0.5976, 0.8383], ["N", 0.2017, 0.4254, 0.945], ["B", 0.6669, 0.4524, 0.8945], ["N", 0.6026, 0.7357, 0.9173], ["O", 0.8385, 0.1448, 0.7306], ["B", 0.1705, 0.8076, 0.905], ["B", 0.9835, 0.0102, 0.6792], ["O", 0.6574, 0.9266, 0.8763], ["N", 0.1821, 0.6091, 0.6899], ["Si", 0.7926, 0.2467, 0.7143], ["Si", 0.8618, 0.7032, 0.7699], ["N", 0.572, 0.4204, 0.6809], ["B", 0.6443, 0.0407, 0.8058], ["Si", 0.6922, 0.0854, 0.8839], ["O", 0.1364, 0.4071, 0.866], ["N", 0.5408, 0.0724, 0.7954], ["Si", 0.4942, 0.0105, 0.6822], ["B", 0.3065, 0.9391, 0.9477], ["N", 0.2767, 0.2829, 0.8391], ["Si", 0.2997, 0.4579, 0.7803], ["N", 0.8845, 0.1845, 0.8786]]}, "definitions": "The barrier for holes is the channel's valence edge less the insulator's, and that for electrons is the insulator's conduction edge less the channel's. By our own rule, the glass's valence edge passes over one filled level for every 20 anions, which in oxides usually puts it 0.2 to 0.7 eV under the highest, and with nitrogen can put it further. Its conduction edge passes over up to as many empty levels that are spread over fewer than ten atoms.", "run_times": ["r²SCAN and HSE06 on the channel's crystal (4 atoms): 11 s on 16 vCPUs (Intel Xeon).", "melt, quench and vibrations of the glass with PET-MAD, 6 runs (138 atoms): 3,521 to 3,657 s each on 4 vCPUs (AMD EPYC).", "r²SCAN relaxation of the glass in the DFT code, with no result, 2 runs: 239 to 408 s each on 16 vCPUs (AMD EPYC, Intel Xeon).", "r²SCAN relaxation of the glass in the DFT code, 4 runs (138 atoms): 131 to 384 s each on 16 vCPUs (AMD EPYC, Intel Xeon).", "levels of the glass in the DFT code, once with HSE06 and twice with dielectric-dependent PBE0, 4 runs (138 atoms): 196 to 480 s each on 16 vCPUs (AMD EPYC, Intel Xeon).", "melt and quench of the insulator on the channel with PET-MAD, 10 runs (317 atoms): 929 to 4,450 s each on 16 vCPUs (AMD EPYC, Intel Xeon).", "r²SCAN relaxation of the stack in the DFT code, 10 runs (407 atoms): 324 to 1,122 s each on 16 vCPUs (AMD EPYC, Intel Xeon)."]}